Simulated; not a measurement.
{"material": "amorphous Sn₆₃In₂₁Ga₁₆ oxide", "family": "amorphous oxide semiconductors", "design": {"base": "Sn", "second": "In", "second_percent": 21, "third": "Ga", "third_percent": 16, "fourth": null, "fourth_percent": 0}, "nominal_atomic_percent": {"Ga": 5.68, "In": 7.46, "O": 64.48, "Sn": 22.38}, "method": "One cell of this glass, which learned potentials quenched from the melt and DFT then relaxed. One cell's values scatter about the glass's. Springs kept the hot anions from pairing. So fast a quench leaves more disorder than a real glass has, and the composition may really crystallise or unmix. VASP then calculated the cells in r²SCAN+rVV10 at one k-point, without spin. A cell counts as relaxed if no force is over 0.15 eV/Å. A learned potential proposes how the ions follow a strain or a field, and directions in which it slides are pinned. That can leave one cell's modulus a fifth too high. The moduli are Voigt's averages, an upper bound. Neighbours are counted within 1.32 times the cation's usual distance to its three nearest anions, and their means are over the cations. The mean bond length averages each kind of bond's median. The formation energy is from the elements' crystals and molecules, whose runs had their own cutoff and k-meshes, with no correction. The electrons' responses are plain r²SCAN's. The spectrum is of independent electrons on a finer mesh, with the empty bands raised by HSE06's shift. Tauc's line is fitted where α is 30,000 to 200,000 per cm, and no gap is given where it ends well below the cells' lowest transitions. The index is at 633 nm, from ε∞ in a finite field, with that spectrum's dispersion.", "check_against_measurements": {"summary": "Against measurements on dense films and bulk glasses of oxides and oxynitrides, this method's mean error, and its root-mean-square error in a change, were: density 1% low and 5% (45 cases); Young's modulus 18% low and 21% (29 cases); index 1% high and 3% (34 cases); dielectric constant κ 3% low and 37% (76 cases); Tauc gap 13% low and 23% (31 cases, and 1 with no value). Over amorphous materials of all sorts, they were 1% high and 2% for 50 bond lengths, and 1% high and 13% for 53 coordination numbers. No formation energy or thermal conductivity was compared.", "properties": {"density": {"bar": "met", "least_change_taken_as_resolved": "12%"}, "Young's modulus": {"bar": "missed, with an error in a change of 21% (23% among films), against a bar of 11% and 64% for predicting no change", "least_change_taken_as_resolved": "26%"}, "refractive index": {"bar": "missed, with an error in a change of 4.1% among films, against a bar of 3.5% and 19% for predicting no change", "least_change_taken_as_resolved": "7%"}, "dielectric constant κ": {"bar": "missed, with an error in a change of 37% (45% among films), against a bar of 15% and 90% for predicting no change", "least_change_taken_as_resolved": "57%"}, "mean bond length": {"bar": "missed, with an error in a change of 2.7% among films, against a bar of 2% and 22% for predicting no change", "least_change_taken_as_resolved": "4%"}, "mean coordination number": {"bar": "missed, with an error in a change of 13% (15% among films), against a bar of 10% and 69% for predicting no change", "least_change_taken_as_resolved": "17%"}}}, "atoms_in_the_cell": {"Ga": 6, "In": 6, "O": 62, "Sn": 22}, "density_g_per_cm3": 6.663, "youngs_modulus_gpa": 149.484, "mean_coordination": 5.912, "mean_bond_length_angstrom": 2.069, "formation_energy_ev_per_atom": -1.818, "bulk_modulus_gpa": 139.521, "shear_modulus_gpa": 56.561, "failures": [], "structure_from_the_learned_potential": {"cubic_cell_side_angstrom": 10.562, "positions_angstrom": {"Ga": [[10.433, 0.326, 1.652], [2.574, 4.829, 0.636], [5.398, 9.305, 8.379], [4.771, 8.828, 4.541], [0.171, 3.138, 0.826], [3.857, 3.938, 4.254]], "In": [[5.144, 1.123, 3.51], [1.258, 2.751, 3.557], [3.529, 6.283, 6.796], [8.297, 3.125, 8.886], [2.79, 1.351, 0.661], [3.833, 9.096, 0.959]], "O": [[0.621, 10.11, 5.416], [7.095, 1.321, 2.53], [4.164, 7.891, 8.412], [6.796, 7.7, 8.726], [4.516, 8.302, 2.805], [6.627, 4.459, 9.211], [1.381, 7.754, 4.243], [3.406, 10.115, 4.657], [4.958, 3.176, 2.987], [9.798, 6.593, 10.266], [4.703, 4.895, 5.515], [9.873, 2.015, 2.262], [9.334, 3.897, 10.515], [5.783, 2.487, 0.253], [5.058, 7.41, 5.619], [9.506, 4.803, 7.901], [9.873, 7.039, 2.238], [1.547, 7.498, 9.537], [2.155, 4.661, 4.013], [6.407, 1.872, 8.271], [6.211, 9.945, 4.317], [2.013, 3.232, 1.526], [3.733, 2.91, 7.244], [7.765, 3.975, 2.056], [7.316, 7.432, 3.638], [4.35, 5.205, 8.373], [6.626, 9.621, 7.023], [0.768, 10.083, 8.044], [3.166, 2.194, 4.419], [8.836, 8.666, 5.452], [5.54, 10.056, 10.028], [10.507, 2.233, 8.318], [9.826, 7.549, 7.61], [7.534, 6.108, 6.309], [1.306, 4.481, 9.834], [8.402, 2.734, 6.768], [8.913, 0.242, 7.476], [3.843, 10.31, 7.518], [10.366, 4.472, 2.389], [3.173, 2.578, 9.611], [1.995, 7.798, 6.826], [1.586, 1.872, 6.486], [8.382, 1.171, 10.17], [1.675, 5.085, 7.324], [2.69, 10.061, 10.135], [10.147, 2.917, 4.872], [0.62, 1.4, 0.171], [5.46, 1.545, 5.574], [4.393, 4.829, 0.34], [1.837, 8.925, 1.827], [10.107, 9.59, 0.279], [7.655, 4.191, 4.594], [7.062, 6.091, 0.721], [4.938, 7.459, 0.388], [1.817, 6.26, 1.527], [7.212, 9.339, 1.712], [4.433, 0.481, 1.673], [9.935, 9.762, 3.036], [10.272, 6.017, 5.126], [8.402, 0.908, 4.857], [5.507, 5.706, 2.867], [1.549, 0.815, 2.626]], "Sn": [[5.614, 6.265, 9.494], [5.863, 4.132, 1.515], [6.67, 0.627, 0.613], [10.054, 0.376, 9.277], [8.054, 9.468, 3.679], [6.195, 7.503, 1.958], [9.058, 4.607, 5.987], [8.941, 5.458, 1.183], [2.418, 9.051, 8.413], [3.512, 1.19, 6.177], [0.356, 6.012, 8.664], [6.285, 5.915, 4.729], [7.127, 1.028, 6.585], [0.794, 6.007, 3.33], [1.834, 3.191, 8.138], [7.871, 7.952, 7.09], [8.39, 2.604, 3.471], [0.524, 7.837, 0.731], [10.222, 1.257, 6.293], [1.608, 9.684, 3.688], [5.003, 3.207, 8.878], [0.208, 8.065, 5.897]]}}, "structure_relaxed_by_dft": {"cubic_cell_side_angstrom": 10.549, "positions_angstrom": {"Ga": [[10.427, 0.334, 1.64], [2.578, 4.831, 0.638], [5.394, 9.296, 8.366], [4.767, 8.818, 4.552], [0.186, 3.152, 0.798], [3.854, 3.937, 4.256]], "In": [[5.143, 1.115, 3.504], [1.254, 2.761, 3.548], [3.526, 6.265, 6.786], [8.28, 3.114, 8.88], [2.791, 1.353, 0.662], [3.826, 9.084, 0.958]], "O": [[0.613, 10.096, 5.406], [7.089, 1.329, 2.521], [4.162, 7.874, 8.401], [6.793, 7.691, 8.716], [4.514, 8.3, 2.806], [6.624, 4.464, 9.157], [1.382, 7.751, 4.234], [3.396, 10.102, 4.662], [4.947, 3.162, 2.98], [9.783, 6.577, 10.26], [4.716, 4.875, 5.53], [9.866, 2.024, 2.257], [9.297, 3.892, 10.509], [5.789, 2.501, 0.242], [5.06, 7.394, 5.628], [9.499, 4.784, 7.895], [9.849, 7.039, 2.247], [1.544, 7.487, 9.524], [2.157, 4.676, 4.023], [6.379, 1.851, 8.262], [6.214, 9.936, 4.316], [2.031, 3.23, 1.535], [3.728, 2.91, 7.226], [7.758, 3.988, 2.08], [7.311, 7.412, 3.637], [4.319, 5.198, 8.38], [6.613, 9.605, 6.994], [0.763, 10.051, 8.03], [3.15, 2.193, 4.414], [8.832, 8.644, 5.435], [5.544, 10.042, 10.018], [10.486, 2.224, 8.31], [9.812, 7.543, 7.61], [7.536, 6.105, 6.307], [1.283, 4.461, 9.839], [8.38, 2.725, 6.759], [8.898, 0.223, 7.465], [3.836, 10.296, 7.504], [10.366, 4.471, 2.386], [3.169, 2.58, 9.595], [1.992, 7.774, 6.816], [1.575, 1.862, 6.478], [8.369, 1.162, 10.151], [1.668, 5.071, 7.318], [2.691, 10.058, 10.115], [10.134, 2.925, 4.869], [0.628, 1.399, 0.154], [5.45, 1.552, 5.563], [4.399, 4.832, 0.347], [1.829, 8.925, 1.817], [10.083, 9.57, 0.266], [7.637, 4.183, 4.6], [7.05, 6.079, 0.716], [4.933, 7.455, 0.384], [1.814, 6.264, 1.528], [7.203, 9.325, 1.713], [4.443, 0.484, 1.661], [9.929, 9.751, 3.027], [10.259, 6.009, 5.123], [8.395, 0.902, 4.844], [5.488, 5.697, 2.875], [1.558, 0.821, 2.621]], "Sn": [[5.608, 6.256, 9.484], [5.86, 4.126, 1.525], [6.657, 0.635, 0.612], [10.04, 0.37, 9.258], [8.053, 9.44, 3.668], [6.185, 7.489, 1.958], [9.052, 4.598, 5.983], [8.927, 5.454, 1.189], [2.421, 9.032, 8.401], [3.502, 1.189, 6.168], [0.35, 6.005, 8.657], [6.284, 5.901, 4.732], [7.112, 1.028, 6.573], [0.794, 6.009, 3.33], [1.825, 3.185, 8.125], [7.868, 7.95, 7.082], [8.381, 2.599, 3.472], [0.518, 7.83, 0.73], [10.202, 1.245, 6.272], [1.604, 9.678, 3.68], [4.997, 3.209, 8.856], [0.211, 8.054, 5.891]]}}, "run_times": ["melt and quench on the learned potential PET-MAD-S 1.6 (with VASP's single points, to correct its pressure), 6 runs (96 to 104 atoms): 1,959 to 4,893 s each on 16 vCPUs (AMD EPYC, Intel Xeon).", "r²SCAN+rVV10 relaxation in VASP, 6 runs (96 to 104 atoms): 1,936 to 7,411 s each on 16 vCPUs (AMD EPYC).", "r²SCAN response to a field in VASP, 4 runs (96 to 104 atoms): 1,602 to 2,718 s each on 16 vCPUs (AMD EPYC, Intel Xeon).", "r²SCAN+rVV10 force constants in VASP, 4 runs (96 to 104 atoms): 1,198 to 1,852 s each on 16 vCPUs (AMD EPYC, Intel Xeon).", "r²SCAN+rVV10 elastic constants in VASP, 6 runs (96 to 104 atoms): 1,962 to 3,749 s each on 16 vCPUs (AMD EPYC, Intel Xeon).", "HSE06 levels in VASP, 4 runs (96 to 104 atoms): 289 to 380 s each on 16 vCPUs (AMD EPYC, Intel Xeon).", "r²SCAN optical spectrum in VASP, 4 runs (96 to 104 atoms): 1,448 to 2,038 s each on 16 vCPUs (AMD EPYC)."]}